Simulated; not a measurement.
{"formula": "ZrTaN", "space_group": "P4/nmm", "property": "relaxed structure and formation energy", "method": {"name": "r²SCAN", "program": "dft", "known_error": "On compounds other than oxides and halides in our tests, it missed measured formation enthalpies by 0.06 eV per atom and volumes by 1.6% on average. Its competing phases and elements may have used any of our builds. Put on one zero, their energies agreed within 0.13 meV per atom in nine of ten, but about one magnetic run in fifty ended in another state."}, "notes": ["A learned potential took the relaxation's first steps, and DFT finished it. No distortion of lower symmetry was looked for, except any that an order of spins or orbitals brings, so the crystal may be unstable against one.", "The values with spin–orbit coupling rest on a further run, with no atom moved. All the others leave it out.", "The hull is built from a list of measured and predicted phases of these elements, in the same method. Most of those were relaxed by a learned potential and then loosely by DFT, which in a few left the potential's cell as it was.", "In our tests the cohesive energies of 22 transition metals missed by 0.4 eV per atom on average, and a compound carries its elements' errors in proportion.", "The states at the Fermi level are averaged over about 0.1 eV.", "The formation energy is relative to ω-Zr (lower in r²SCAN than its usual form), bcc Ta and N₂ molecules.", "Our list of phases has no other structure of this formula, so none was compared."], "structure": {"origin_choice": 2, "cell": {"a": 3.34, "c": 7.779}, "sites": [["Zr", "2c", 0.25, 0.25, 0.1442], ["Ta", "2c", 0.25, 0.25, 0.5878], ["N", "2c", 0.25, 0.25, 0.859]], "relaxed_in": "r²SCAN", "before_relaxation": {"source": "a calculated one from the Alexandria database", "space_group": "P4/nmm", "origin_choice": 2, "cell": {"a": 3.349, "c": 7.872}, "sites": [["Zr", "2c", 0.25, 0.25, 0.143], ["Ta", "2c", 0.25, 0.25, 0.589], ["N", "2c", 0.25, 0.25, 0.8581]]}}, "values": {"formation_energy_eV_per_atom": -1.273, "energy_above_hull_meV_per_atom": 33, "cohesive_energy_eV_per_atom": 7.42, "band_gap_eV": 0.0, "states_at_fermi_level_per_eV_per_atom": 0.47, "unenhanced_sommerfeld_coefficient_mJ_per_K2_per_mol_of_atoms": 1.1, "density_g_per_cm3": 10.95, "volume_Å3_per_atom": 14.46, "magnetic_order": "none", "formation_energy_with_spin_orbit_eV_per_atom": -1.274, "band_gap_with_spin_orbit_eV": 0.0, "states_at_fermi_level_with_spin_orbit_per_eV_per_atom": 0.45, "dimensions_of_bonding": 3, "is_polar": false, "nearest_neighbours_Å": {"Ta–N": 2.11, "Zr–N": 2.22}, "neighbours": {"Zr": "5 N (1 at 2.22 and 4 at 2.36 Å), 5 Ta (4 at 3.15 and 1 at 3.45 Å) and 8 Zr (4 at 3.26 and 4 at 3.34 Å)", "Ta": "1 N at 2.11 Å, 8 Ta (4 at 2.73 and 4 at 3.34 Å) and 5 Zr (4 at 3.15 and 1 at 3.45 Å)", "N": "1 Ta at 2.11 Å and 5 Zr (1 at 2.22 and 4 at 2.36 Å) [NTaZr₅ octahedron]"}, "lowest_mixture_of_other_formulas": [{"formula": "ZrN", "space_group": "P6_3/mmc", "share_of_atoms": 0.667, "formation_energy_eV_per_atom": -1.953, "structure_is_from": "our own calculations"}, {"formula": "Ta", "space_group": "P-42_1m", "share_of_atoms": 0.333, "formation_energy_eV_per_atom": -0.01, "lies_below_the_elements_reference": true, "structure_is_from": "the Materials Project"}], "energy_above_that_mixture_meV_per_atom": 33}, "notes_on_the_results": {"notes": ["Through its 5 N, Zr shares edges with 8 Zr, and corners with 4 Zr (Zr–N–Zr 179°). That count leaves out Ta.", "The ZrN in the mixture lies 16 meV per atom below a measured form, which is in space group Fm-3m (COD 1538058).", "No lower state came from starting with parallel spins. The first, coarse run had moments, which died in the relaxation."]}, "run_times": {"relaxation_and_ground_state": ["The learned potential PET-MAD, first guess at the structure, which DFT may not use (6 atoms): 9 s on 4 vCPUs (Intel Xeon).", "r²SCAN single point, 5 runs (6 atoms): from 7 s (100 k-points, spin-polarised) to 21 s (968 k-points) on 4 vCPUs, summing to 64 s.", "r²SCAN relaxation (6 atoms, 432 k-points, spin-polarised, 6 steps): 7 s on 16 vCPUs (AMD EPYC).", "r²SCAN relaxation (6 atoms, 432 k-points, spin-polarised, 6 steps): 36 s on 4 vCPUs (Intel Xeon Platinum 8259CL).", "r²SCAN single point with band energies (6 atoms, 486 k-points, bands at 228 k-points): 7 s on 4 vCPUs (AMD EPYC 9R45).", "r²SCAN single point with density of states (6 atoms, 216 k-points, 1,728-point k-mesh for the density of states): 10 s on 4 vCPUs (Intel Xeon Platinum 8488C).", "r²SCAN+SOC single point with density of states (6 atoms, 216 k-points, 1,728-point k-mesh for the density of states): 23 s on 4 vCPUs (Intel Xeon 6975P-C).", "Together these used 12 vCPU-minutes."]}}